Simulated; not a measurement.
{"formula": "BaMnCuAs2", "space_group": "I-4m2", "property": "magnetic ground state among collinear orders", "method": {"name": "r²SCAN", "program": "dft", "known_error": "On metals of V to Ni other than oxides and halides in our tests, it told rightly whether a magnet has a net moment or is an antiferromagnet in 82 of 96, made strong magnets' net moments 14% too large on average, and gave moments to 13 of 22 that have no magnetic order. Its competing phases and elements may have used any of our builds. Put on one zero, their energies agreed within 0.13 meV per atom in nine of ten, but about one magnetic run in fifty ended in another state."}, "notes": ["The moments are spins alone, and a site's is that within a sphere whose radius is about 0.4 of its atom's shortest bond.", "The polarisation is averaged over about 0.1 eV.", "r²SCAN can give a metal moments that are too large, or that the real one lacks, and can choose the wrong order."], "caution": "Some of these results are doubtful; see the notes after them.", "values": {"magnetic_order": "ferromagnetic", "kind_of_order_is_decided_in_this_method": true, "net_moment_μB_per_formula_unit": 4.0, "magnetisation_T": 0.42, "site_moments_μB": {"Ba": 0.04, "Mn": 3.83, "As": -0.09}, "spin_polarisation_at_fermi_level_percent": 100, "whole_band_gap_of_the_insulating_spin_eV": 0.81, "list_of_orders": [{"order": "parallel spins", "energy_meV_per_magnetic_atom": 0}, {"order": "spins opposed in none of the Mn–Mn pairs at 4.14 Å and half at 7.09 Å", "energy_meV_per_magnetic_atom": 37}, {"order": "spins opposed in none of the Mn–Mn pairs at 4.14 Å and all at 7.09 Å", "energy_meV_per_magnetic_atom": 78}, {"order": "spins opposed in half of the Mn–Mn pairs at 4.14 Å and half at 7.09 Å", "energy_meV_per_magnetic_atom": 83}, {"order": "spins opposed in all of the Mn–Mn pairs at 4.14 Å and half at 7.09 Å", "energy_meV_per_magnetic_atom": 162}]}, "structure": {"cell": {"a": 4.141, "c": 12.908}, "sites": [["Ba", "2a", 0, 0, 0], ["Mn", "2c", 0, 0.5, 0.25], ["Cu", "2d", 0, 0.5, 0.75], ["As", "4e", 0, 0, 0.3575]], "relaxed_in": "r²SCAN", "starting_structure": "a calculated one from the Alexandria database"}, "ground_state": {"method": "r²SCAN", "program": "dft", "energy_above_hull_meV_per_atom": 4}, "notes_on_the_results": {"notes": ["By their coarse meshes of k-points, the list's energies can be several meV off.", "This is the lowest state found from five collinear starts. The list's distances and energies, per Mn, are from rougher runs with fewer k-points, on the structure relaxed from parallel spins. With the full k-points, and relaxed only where that promised a gain, the best other state of short period (spins opposed in none of the pairs at 4.14 Å and all at 7.09 Å) lies 81 meV per Mn higher. An order that turns over less often, as with two layers up and two down, or unevenly, as with one spin in four, lies closer to parallel spins, at +37 meV per Mn with the full k-points, but isn't counted as the best other state.", "It is a half-metal, with its gap in the minority spin."]}}